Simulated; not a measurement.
{"formula": "PbMnPtO6", "space_group": "P-31c", "property": "effective masses", "method": {"name": "r²SCAN without spin–orbit coupling or phonons, as the bare bands' conductivity masses, averaged over each edge's carriers at 300 K", "program": "The DFT code and BoltzTraP2 26.3.1", "known_error": "We have no test on magnets or on bands as narrow as its holes', whose masses depend strongly on the functional, and whose real carriers often hop as small polarons."}, "notes": ["A carrier's mass is the harmonic mean over directions.", "The distance to the next band is the least at one k-point, among the states within 0.1 eV of the edge.", "The masses are averaged over magnetic domains.", "The moments are held in their order, which a real crystal may have lost at 300 K. Another order, even of nearly the same energy, can halve or double a heavy mass.", "The remaining notes are on the crystal's structure and ground state.", "r²SCAN can choose the wrong magnetic order, or give one to a crystal that really has none."], "caution": "Some of these results are doubtful; see the notes after them.", "values": {"electron_mass_mₑ": 0.41, "electron_masses_by_direction_mₑ": {"in the ab plane": 0.53, "along c": 0.29}, "electron_density_of_states_mass_mₑ": 0.63, "effective_density_of_conduction_states_at_300_K_per_cm3": 1.3e+19, "distance_to_the_next_conduction_band_of_its_spin_eV": 0.73, "hole_mass_mₑ": 4.2, "hole_masses_by_direction_mₑ": {"in the ab plane": 10, "along c": 1.9}, "hole_density_of_states_mass_mₑ": 7.6, "effective_density_of_valence_states_at_300_K_per_cm3": 5.3e+20, "distance_to_the_next_valence_band_of_its_spin_eV": 0.0}, "structure": {"cell": {"a": 5.069, "c": 9.259}, "sites": [["Pb", "2b", 0, 0, 0], ["Mn", "2c", "1/3", "2/3", 0.25], ["Pt", "2d", "2/3", "1/3", 0.25], ["O", "12i", 0.015, 0.3688, 0.1353]], "relaxed_in": "r²SCAN", "starting_structure": "a calculated one from the Alexandria database"}, "ground_state": {"method": "r²SCAN", "program": "dft", "energy_above_hull_meV_per_atom": 43, "magnetic_order": "antiferromagnetic"}, "notes_on_the_results": {"notes": ["The gap of these bands, 0.17 eV, is well under HSE06's, 1.07, but HSE06 can overstate the gaps of such compounds, so either may be the nearer.", "The real crystal may be a metal, without these band edges.", "The magnetic cell is twice as large as the crystal's primitive cell. That folds the bands, so the next band can be the same one, brought from another wavevector.", "The remaining notes are on the crystal's structure and ground state.", "The ground state's band edges weren't searched for again with spin–orbit coupling, so its gap with that may be too wide.", "Without a U, the gap in r²SCAN of a compound with moments on an open d shell can be several times too narrow."]}, "run_times": {"this_property": ["r²SCAN single point with band energies, 7 runs (36 atoms, 300 k-points, spin-polarised): from 53 s (bands at 46 k-points) to 5.5 min (bands at 320 k-points) on 16 vCPUs, summing to 17 min.", "BoltzTraP2, band interpolation and Boltzmann transport (36 atoms, 20 bands, 719 irreducible k-points): 34 s on 4 vCPUs (Intel Xeon).", "Together these used 4.6 vCPU-hours."]}}